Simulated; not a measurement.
{"formula": "WMo3Se4S4", "space_group": "P3m1", "property": "Seebeck coefficient against doping and temperature", "of": {"carriers": "electrons"}, "method": {"name": "Boltzmann equation at a constant relaxation time, on HSE06's bands with spin–orbit coupling, as our own script fitted them to its levels and r²SCAN's", "program": "The DFT code and BoltzTraP2 26.3.1", "known_error": "In our tests on 16 doped crystals with gaps under 1 eV in r²SCAN, it missed 66 measured coefficients by 20 μV/K in the median, and nine in ten by under 70. Our checks add no k-points between the lines that a note describes, so a value can occasionally be off by several times what they show, above all where many bands cross near an edge, as in a supercell."}, "notes": ["Each mass is that of one parabolic band with as many electrons and the same conductivity or Seebeck coefficient. Those are of the electrons alone, and count the undoped crystal's own among them.", "While one sign of carrier conducts, the coefficient depends on how the relaxation time changes with energy, and not on its length. The second set of values has scattering in proportion to the density of states, which in doped crystals missed measurements by more, nearly always falling short, and sometimes had the wrong sign.", "Doping only moves the Fermi level in the static crystal's bands, which is crude at 10²¹ per cm³. Phonon drag and polarons are left out, and whether the crystal can be so doped or so heated isn't calculated."], "caution": "Some of these results are doubtful; see the notes after them.", "values": {"net_doping_per_cm3": [1e+18, 1e+19, 1e+20, 1e+21], "seebeck_coefficient_microvolt_per_K": {"300 K": [-456, -258, -78, -32], "600 K": [-521, -323, -132, -59], "900 K": [-470, -366, -176, -80]}, "seebeck_coefficient_with_scattering_by_density_of_states_microvolt_per_K": {"300 K": [-445, -248, -68, 30], "600 K": [-505, -307, -114, 26], "900 K": [-495, -339, -143, 19]}, "seebeck_coefficient_by_axis_microvolt_per_K": {"a": {"300 K": [-456, -258, -78, -30], "600 K": [-521, -323, -132, -56], "900 K": [-474, -365, -175, -77]}, "c": {"300 K": [null, null, null, null], "600 K": [null, null, null, null], "900 K": [null, null, null, null]}}, "conductivity_over_relaxation_time_1e18_per_ohm_m_s": {"300 K": [0.053, 0.52, 4.7, 31], "600 K": [0.048, 0.48, 4.4, 30], "900 K": [0.053, 0.44, 4.1, 28]}, "conductivity_over_relaxation_time_by_axis_1e18_per_ohm_m_s": {"a": {"300 K": [0.08, 0.79, 7.1, 46], "600 K": [0.072, 0.72, 6.7, 45], "900 K": [0.079, 0.66, 6.2, 41]}, "c": {"300 K": [null, null, null, null], "600 K": [null, null, null, null], "900 K": [null, null, null, null]}}, "undoped_seebeck_coefficient_microvolt_per_K": {"600 K": -204, "900 K": -133}, "undoped_seebeck_coefficient_with_scattering_by_density_of_states_microvolt_per_K": {"600 K": -463, "900 K": -371}, "undoped_seebeck_coefficient_by_axis_microvolt_per_K": {"a": {"600 K": -226, "900 K": -150}, "c": {"600 K": 985, "900 K": 720}}, "undoped_conductivity_over_relaxation_time_1e18_per_ohm_m_s": {"600 K": 0.00084, "900 K": 0.026}, "undoped_conductivity_over_relaxation_time_by_axis_1e18_per_ohm_m_s": {"a": {"600 K": 0.0012, "900 K": 0.038}, "c": {"600 K": 4.7e-05, "900 K": 0.0015}}, "undoped_carriers_of_each_sign_per_cm3": {"600 K": 1.1e+16, "900 K": 3.7e+17}, "fermi_level_above_the_conduction_band_bottom_eV": {"300 K": [-0.08, -0.02, 0.09, 0.5], "600 K": [-0.21, -0.09, 0.07, 0.47], "900 K": [-0.34, -0.17, 0.04, 0.44]}, "conductivity_mass_in_electron_masses": {"300 K": [0.53, 0.54, 0.6, 0.9], "600 K": [0.59, 0.59, 0.63, 0.93], "900 K": [0.64, 0.64, 0.68, 1.0]}, "seebeck_mass_in_electron_masses": {"300 K": [0.75, 0.73, 0.58, 1.1], "600 K": [0.62, 0.61, 0.55, 0.99], "900 K": [0.58, 0.58, 0.56, 0.93]}, "highest_power_factor_over_relaxation_time_1e10_W_per_m_K2_s": {"300 K": 4.2, "600 K": 10, "900 K": 18}, "doping_at_that_power_factor_per_cm3": {"300 K": 3e+19, "600 K": 1e+21, "900 K": 1e+21}, "seebeck_coefficient_at_that_power_factor_microvolt_per_K": {"300 K": -168, "600 K": -59, "900 K": -80}, "with_a_coefficient_of_at_least_100_microvolt_per_K": {"highest_power_factor_over_relaxation_time_1e10_W_per_m_K2_s": {"600 K": 8.1, "900 K": 13}, "doping_at_that_power_factor_per_cm3": {"600 K": 6e+19, "900 K": 1e+20}, "seebeck_coefficient_at_that_power_factor_microvolt_per_K": {"600 K": -171, "900 K": -159}}, "gap_of_these_bands_eV": 0.9}, "structure": {"cell": {"a": 3.235, "c": 25.587}, "sites": [["W", "1a", 0, 0, 0], ["Mo", "1a", 0, 0, 0.4911], ["Mo", "1b", "1/3", "2/3", 0.2416], ["Mo", "1b", "1/3", "2/3", 0.7497], ["Se", "1a", 0, 0, 0.6839], ["Se", "1a", 0, 0, 0.8154], ["Se", "1b", "1/3", "2/3", 0.4254], ["Se", "1b", "1/3", "2/3", 0.5569], ["S", "1a", 0, 0, 0.1815], ["S", "1a", 0, 0, 0.3017], ["S", "1b", "1/3", "2/3", 0.0602], ["S", "1b", "1/3", "2/3", 0.9397]], "relaxed_in": "r²SCAN+rVV10", "starting_structure": "a calculated one from the Alexandria database"}, "ground_state": {"method": "r²SCAN+rVV10", "program": "dft", "energy_above_hull_meV_per_atom": 14, "magnetic_order": "none"}, "notes_on_the_results": {"notes": ["The bands are r²SCAN's, corrected by a fit to HSE06's own levels at 35 k-points. Near the edges the fit misses a point that is left out of it by about 8 meV, on average.", "The bands have a gap of 0.90 eV, against a gap of 0.60 eV in r²SCAN with spin–orbit coupling. HSE06 was made self-consistent on a thin k-mesh, which can widen a narrow gap by about 0.05 eV.", "The sums count the calculated bands' states within 1.2 eV of the band edges, with BoltzTraP2's limit on the Fermi function's argument (fd._FD_XMAX) set to 60. For the second set, our script finds the mean squared velocity at each energy in bins of 0.005 meV, on up to eight randomly shifted k-meshes.", "BoltzTraP2 interpolated the bands from 537 k-points that symmetry leaves distinct, and misses further points near the edges by about 1 meV. The crystal's lattice planes lie up to 25.6 Å apart, so each k-point near a band edge was put on a line of 16 across the zone, at right angles to those planes. As a check, the sums were repeated with lines of half as many, and with a Fourier series that is smoother from one line to the next, each time with other random shifts. That changes the given tables of Seebeck coefficients and conductivities by 5% or less, with a coefficient's size taken as at least 86 μV/K and at most 500. Any that it changes by over 5%, or doesn't give, is null, as is an axis's coefficient wherever its conductivity is. So is any mass or power factor that rests on one, or itself changes by over 10%, or whose best doping isn't settled. The values along an axis are null wherever it conducts under 2% as well as the best, since the fit's errors of a few meV can exceed the bands' own dispersion along it.", "The undoped crystal's own electrons and holes change the coefficient by 10 μV/K or more up to 10¹⁸ per cm³ at 900 K, and the second set's often at heavier doping and lower temperature too. Those values hang on the gap, and on giving electrons and holes the same relaxation time.", "The undoped values hang on the gap, and the coefficient above all on the assumption that electrons and holes have the same relaxation time. At 600 K they hold only for a perfect crystal, since a real one's defects can outnumber so few carriers. At 300 K so few carriers cross the gap that they aren't given.", "The values without an axis are for grains of all orientations side by side. It can conduct under 5% as well along c as it does at best, so the coefficient there is of little use, and a few carriers of the other sign can set it.", "The highest power factor is sought among the dopings of 10¹⁷ to 10²¹ per cm³ that give the coefficient the carriers' own sign, and leave the Fermi level within 0.5 eV of the gap. At 600 and 900 K it is still rising at one of those limits. At 600 and 900 K its coefficient is under 100 μV/K in size, so the carriers' own conduction of heat would leave a poor thermoelectric.", "The remaining notes are on the crystal's structure and ground state.", "At its size, the gap in r²SCAN+rVV10 is typically 20 to 40% too narrow, by our tests, and can be under half the real one."]}, "run_times": {"this_property": ["r²SCAN single point, 2 runs (12 atoms): 10 s (49 k-points) and 20 s (225 k-points) on 4 vCPUs (AMD EPYC).", "r²SCAN single point with band energies (12 atoms, 144 k-points, bands at 122 k-points): 16 s on 16 vCPUs (AMD EPYC).", "r²SCAN single point with band energies, 2 runs (12 atoms, 144 k-points): 20 s (bands at 21 k-points) and 25 s (bands at 38 k-points) on 4 vCPUs (AMD EPYC).", "r²SCAN+SOC single point with band energies, 5 runs (12 atoms, 144 k-points): from 17 s (bands at 12 k-points) to 37 s (bands at 56 k-points) on 16 vCPUs, summing to 2.0 min.", "Gaussian-process model of a hybrid's correction to the bands, 3 runs: 1 to 2 s each on 4 vCPUs (AMD EPYC), summing to 4 s.", "HSE06+SOC single point with band energies, 3 runs (12 atoms, 25 k-points, light settings): from 5.7 min (bands at 9 k-points) to 5.7 min (bands at 12 k-points) on 16 vCPUs, summing to 17 min.", "r²SCAN+SOC single point with band energies, 5 runs (12 atoms, 144 k-points, bands at 95 k-points): 41 s to 2.9 min each on 16 vCPUs (Intel Xeon), summing to 8.1 min.", "BoltzTraP2, band interpolation and Boltzmann transport, 3 runs (12 atoms, 18 bands): from 27 s (277 irreducible k-points) to 99 s (537 irreducible k-points) on 4 vCPUs (AMD EPYC), summing to 3.8 min.", "Together these used 7.7 vCPU-hours."]}}